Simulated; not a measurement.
{"formula": "CrP2O6", "space_group": "C2/c", "property": "magnetic ground state among collinear orders", "method": {"name": "r²SCAN+U (U = 1 eV on Cr)", "program": "dft", "known_error": "On oxides and halides with a U in our tests, it told rightly whether a magnet has a net moment or is an antiferromagnet in 158 of 184, missed measured ordered moments by 0.3 μB on average, and gave an order to 10 of 11 that really have none. Its competing phases and elements may have used any of our builds. Put on one zero, their energies agreed within 0.13 meV per atom in nine of ten, but about one magnetic run in fifty ended in another state."}, "notes": ["The moments are spins alone, and a site's is that within a sphere whose radius is about 0.4 of its atom's shortest bond.", "In our tests on oxides, the gap in r²SCAN with a U missed measured ones by 0.5 eV on average, and was about as often too wide as too narrow."], "caution": "Some of these results are doubtful; see the notes after them.", "structure": {"cell": {"a": 10.193, "b": 9.018, "c": 4.966, "beta": 109.51}, "sites": [["Cr", "4e", 0, 0.1118, 0.25], ["P", "8f", 0.2154, 0.4083, 0.2352], ["O", "8f", 0.1277, 0.0796, 0.658], ["O", "8f", 0.1509, 0.2598, 0.1846], ["O", "8f", 0.1558, 0.4958, 0.4508]], "relaxed_in": "r²SCAN+U (U = 1 eV on Cr)", "starting_structure": "a calculated one from the Materials Project"}, "values": {"magnetic_order": "antiferromagnetic", "kind_of_order_is_decided_in_this_method": true, "net_moment_μB_per_formula_unit": 0.0, "site_moments_μB": {"Cr": [3.16, -3.16]}, "list_of_orders": [{"order": "the ground state's order (spins opposed in all of the Cr–Cr pairs at 3.23 Å, all at 5.45 Å, none at 6.81 Å and all at 6.83 Å)", "energy_meV_per_magnetic_atom": -9.9}, {"order": "spins opposed in all of the Cr–Cr pairs at 3.23 Å, half at 5.45 Å, half at 6.81 Å and half at 6.83 Å", "energy_meV_per_magnetic_atom": -9.5}, {"order": "spins opposed in all of the Cr–Cr pairs at 3.23 Å, none at 5.45 Å, all at 6.81 Å and none at 6.83 Å", "energy_meV_per_magnetic_atom": -9.1}, {"order": "spins opposed in half of the Cr–Cr pairs at 3.23 Å, all at 5.45 Å, half at 6.81 Å and none at 6.83 Å", "energy_meV_per_magnetic_atom": -5.1}, {"order": "parallel spins", "energy_meV_per_magnetic_atom": 0}]}, "ground_state": {"method": "r²SCAN+U", "program": "dft", "energy_above_hull_meV_per_atom": 79}, "notes_on_the_results": {"notes": ["By their coarse meshes of k-points, the list's energies can be several meV off.", "In a separate calculation of its elastic constants at 0 K, a strain lowered the structure's energy, so it came out mechanically unstable. These values are for it undistorted.", "Another structure of this formula, one from the Materials Project in space group C2/c too but with its atoms arranged differently, lies 28 meV per atom below the crystal.", "Spins are opposed in all of the Cr–Cr pairs at 3.20 Å. The spins form alternating (001) layers, 2.3 Å apart.", "This is the lowest state found from ten collinear starts. The list's distances and energies, per Cr, are from rougher runs with fewer k-points, on the structure relaxed from parallel spins. With the two compared states relaxed and with the full k-points, this state lies 11.3 meV per Cr below parallel spins. The list leaves out further states, from −5.1 up.", "The electrons with a U may settle in several states, and this is the lowest that a search found in this cell."]}}